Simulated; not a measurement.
{"formula": "RhSb2", "space_group": "P2_1/c", "property": "a calculation that gave no result", "of": {"calculation": "the study of a defect in DD-RSH-CAM", "settings": {"put": "vacancy", "on": "Sb"}}, "method": {"name": "the study of a defect in DD-RSH-CAM, for the crystal as relaxed in r²SCAN", "program": "dft"}, "caution": "The crystal's structure or ground state is in some doubt; see the notes after the results.", "structure": {"cell": {"a": 6.661, "b": 6.606, "c": 6.738, "beta": 116.21}, "sites": [["Rh", "4e", 0.2288, -0.0001, 0.2133], ["Sb", "4e", 0.1552, 0.1378, 0.8252], ["Sb", "4e", 0.349, 0.6357, 0.1274]], "relaxed_in": "r²SCAN", "starting_structure": "a measured one from the Crystallography Open Database"}, "ground_state": {"method": "r²SCAN", "program": "dft", "energy_above_hull_meV_per_atom": 0, "magnetic_order": "none"}, "notes_on_the_results": {"notes": ["In r²SCAN the crystal has almost no gap, so it has no permittivity from which to take a share of exact exchange.", "The remaining notes are on the crystal's structure and ground state.", "In r²SCAN, a gap as narrow as this crystal's is often half the real one, or less."]}}